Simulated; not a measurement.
{"formula": "Mg2MnRh5B2", "space_group": "P4/mbm", "property": "magnetic moments under pressure", "method": {"name": "r²SCAN, from cells of slightly less and more volume with the shape and atoms relaxed, at 0 K", "program": "dft", "known_error": "In our tests of r²SCAN on three strongly magnetic metals, the net moment's fall with pressure was within 12% of the measured one in two of them, but three times too small in YFe₂, and in 29 crystals whose d ln m/d ln V was 1 or more, another meta-GGA found no magnetic order in half, and typically differed by a factor of two in the rest."}, "notes": ["The remaining notes are on the crystal's structure and ground state.", "r²SCAN can give a metal moments that are too large, or that the real one lacks, and can choose the wrong order."], "structure": {"cell": {"a": 9.391, "c": 2.908}, "sites": [["Mg", "4g", 0.177, 0.677, 0], ["Mn", "2a", 0, 0, 0], ["Rh", "2c", 0, 0.5, 0.5], ["Rh", "8j", 0.0706, 0.2182, 0.5], ["B", "4g", 0.3746, 0.8746, 0]], "relaxed_in": "r²SCAN", "starting_structure": "a calculated one from the Materials Cloud three-dimensional crystals database, as copied in the data set Massive Atomic Diversity"}, "values": {"log_moment_slope_with_log_volume": 0.6, "hydrostatic_bulk_modulus_GPa": 179}, "ground_state": {"method": "r²SCAN", "program": "dft", "energy_above_hull_meV_per_atom": 0, "magnetic_order": "antiferromagnetic"}, "notes_on_the_results": {"notes": ["With 2% less and more volume (steps of 0.02 in ln V), and the shape and atoms relaxed, in the same magnetic order, the pressure changes by +3.77 and −3.40 GPa, which is a bulk modulus of 179 GPa. Each 1% of volume changes a by 0.37% and c by 0.27%.", "The integral of the spin density's size, which is 0.46 μB per atom, changes by −1.24% when squeezed and by +1.17% when stretched, so d ln m/d ln V is 0.60."]}, "run_times": {"this_property": ["r²SCAN relaxation in a fixed cell, 5 runs (80 atoms, 96 k-points, spin-polarised): from 3.8 min (2 steps) to 7.0 min (4 steps) on 16 vCPUs (AMD EPYC), summing to 27 min."]}}